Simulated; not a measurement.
{"formula": "Sc5Ga", "space_group": "Cmmm", "property": "altermagnetism and spin splitting", "method": {"name": "r²SCAN", "program": "dft", "known_error": "Its classing of a given order agreed with a second analysis for all 137 antiferromagnets in our tests, so it is as sure as the calculated order and structure."}, "caution": "The crystal's structure or ground state is in some doubt; see the notes after the results.", "values": {"is_altermagnet": false, "largest_spin_moment_within_a_sphere_μB": 0.43}, "structure": {"cell": {"a": 4.429, "b": 13.783, "c": 4.422}, "sites": [["Sc", "2a", 0, 0, 0], ["Sc", "4i", 0, 0.3354, 0], ["Sc", "4j", 0, 0.1569, 0.5], ["Ga", "2c", 0.5, 0, 0.5]], "relaxed_in": "r²SCAN", "starting_structure": "a calculated one from the Alexandria database"}, "ground_state": {"method": "r²SCAN", "program": "dft", "energy_above_hull_meV_per_atom": 78, "magnetic_order": "antiferromagnetic"}, "notes_on_the_results": {"notes": ["In the calculated order, spins are opposed in half of the Sc1–Sc3 pairs at 3.09 Å and in half of the Sc2–Sc3 pairs at 3.13 Å. An element's sites are numbered as they come in the structure. The real crystal's pattern can be another.", "It isn't an altermagnet, since a translation takes one spin's atoms to the other's, which makes the two spins' bands the same at every k-point. None of the orders that were searched is one.", "The remaining notes are on the crystal's structure and ground state.", "DFT often gives a metal weak moments that the real one lacks, so this one's may not be real.", "In its magnetic order, a distortion shifts atoms by up to 0.03 Å, which is averaged out in the structure that is given."]}}